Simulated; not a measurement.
{"formula": "Fr2MnCl5", "space_group": "I4mm", "property": "magnetocrystalline anisotropy and orbital moments", "method": {"name": "r²SCAN with spin–orbit coupling, in the projected form, by second variation", "program": "dft", "known_error": "Our tests hardly cover such a crystal, and so don't give its error. r²SCAN has no unique form for spins that can tilt. On 60 random magnets with small cells, in the DFT code but with older PAW data and coarser k-meshes, the spin–orbit part in its multicollinear form, which we trust less, differed from the projected form's by a median of 21%, and had the other sign for 6. In the projected form, second variation came within 10% of self-consistent runs for 56 of the 58 of those that had both."}, "notes": ["With so heavy an element, second variation can be a third off a self-consistent result.", "The anisotropy is for 0 K, and includes the dipolar energy. We haven't tested the orbital moments against measurements.", "An element's sites are numbered as they come in the structure.", "The remaining notes are on the crystal's structure and ground state.", "Nearly all the compounds of Fr from which the hull is built are copies of like elements' compounds, so a missing competing phase is likelier than usual.", "In our tests on five chlorides and bromides, the gap in r²SCAN with a U was up to 1.5 eV too narrow.", "r²SCAN+U+rVV10 can choose the wrong magnetic order, or give one to a crystal that really has none."], "caution": "Some of these results are doubtful; see the notes after them.", "values": {"anisotropy_constant_MJ_per_m3": 0.17, "anisotropy_energy_meV_per_magnetic_atom": 0.28, "easy_axis": "c", "direction_is_clear_of_the_known_error": null, "spin_magnetisation_T": 0.17, "orbital_moments_μB": {"spins along c": {"Mn": -0.007, "Cl1": 0.0}, "spins along a": {"Mn": 0.007, "Cl1": 0.003}}}, "structure": {"cell": {"a": 7.339, "c": 10.154}, "sites": [["Fr", "4b", 0, 0.5, 0], ["Mn", "2a", 0, 0, 0.2179], ["Cl", "2a", 0, 0, 0.9833], ["Cl", "8c", 0.2192, 0.2192, 0.2539]], "relaxed_in": "r²SCAN+U+rVV10 (U = 1.7 eV on Mn)", "starting_structure": "a guess, made by putting other elements into another crystal's structure, with its cell estimated from like compounds, by learned potentials and a fit to DFT's volumes"}, "ground_state": {"method": "r²SCAN+U+rVV10", "program": "dft", "energy_above_hull_meV_per_atom": 23, "magnetic_order": "ferromagnetic"}, "notes_on_the_results": {"notes": ["These values may be far off, even in sign, since it is an insulator whose Mn has 4 of one spin's d orbitals, and none of the other's, over 80% full.", "Spin–orbit coupling is added to the collinear state by second variation. In r²SCAN the spin moments within atomic spheres are Mn 3.59, Cl1 0.10 μB. This calculation leaves out the U, so its moments and gap differ from the ground state's. Without spin–orbit coupling, and on a rough k-mesh, the gap is about 1.0 eV.", "The easy axis comes out as c. Spins at right angles to it, along a, cost 0.282 meV per magnetic atom more, so K = 0.165 MJ/m³, to within about 0.002 from the k-points and their smearing. In our tests on insulators semilocal functionals have missed by as much as this K, so which direction is easiest is in some doubt.", "In meV per magnetic atom, the energy along a less that along c is made of +0.275 from spin–orbit coupling in second variation and +0.007 from the dipolar fields between the atoms (without a sample's shape). Half the change in each element's spin–orbit energy is Fr +0.001, Mn +0.386, Cl −0.113. That splits what two elements cause together equally between them, and would add up to the first part if second order were exact.", "Orbital moments are means over a site's atoms, projected on orthogonalised (Löwdin) atomic orbitals, in second variation, and positive where parallel to the atom's spin.", "The anisotropy field 2|K|/M would be 2.43 T and the hardness 2.67, but no field, magnetic hardness or energy product is given as a value where μ₀M is under 0.2 T.", "The dipolar part is summed over the spin density of the run without spin–orbit coupling. It leaves out each atom's field on itself, taking an atom to be all the points that lie nearest to it. With touching spheres as the atoms, it would be +0.015 meV per magnetic atom, in place of +0.007.", "In its projected form, r²SCAN sees the spin density only along the direction that is being tested, so a tilt of the spins away from that direction has no exchange field.", "The finest k-mesh has 600 points, with a smearing of 0.05 eV. The directions are compared by their free energies at that smearing. The PAW data and the cutoff, of 528 eV, are the defaults of the DFT code."]}, "run_times": {"this_property": ["r²SCAN single point (8 atoms, 75 k-points, spin-polarised): 10 s on 4 vCPUs (AMD EPYC).", "NumPy and SciPy, dipolar sum over the spin density: 4 s on 4 vCPUs (AMD EPYC).", "r²SCAN single point with force-theorem magnetic anisotropy, continued from the converged state (8 atoms, 75 k-points, 600-point k-mesh for the non-self-consistent bands, spin-polarised): 62 s on 4 vCPUs (AMD EPYC).", "Together these used 5.1 vCPU-minutes."]}}